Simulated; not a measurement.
{"formula": "Ba3Sr3AuZn2", "space_group": "Imm2", "property": "electric field gradients and quadrupole couplings", "method": {"name": "r²SCAN", "program": "dft", "known_error": "In our tests on 74 crystals, none a known magnet or with a U, 83 quadrupole couplings lay typically 10% from the measured ones, but small ones can be far off, and in four salts with nearly degenerate d orbitals Fe's Mössbauer splittings were mostly 1.6 to 3 times too large."}, "notes": ["The gradients are for atoms at rest. Vzz is the tensor's principal value of largest size. A coupling is the size of eQVzz/h, for the isotope's tabulated quadrupole moment Q (Stone, IAEA, INDC(NDS)-0833, 2021). A site's number counts its element's sites in the structure's order. The gradients are calculated with harder PAW data than usual, which can change the gradients at elements other than Au by about a tenth.", "Spin–orbit coupling is left out, which can move the gradients at and beside Au. In our tests it moved some heavy elements' by next to nothing, and Bi's in Bi₂Se₃ by over half.", "The gradients are those of the magnetic state, whose order, uneven filling of the orbitals or slight distortion can give a site a gradient or an asymmetry that the structure's symmetry forbids. Where it makes a site's atoms differ, the largest is given. An NQR line leaves out the hyperfine field of that order, which would split it.", "The remaining notes are on the crystal's structure and ground state.", "r²SCAN can give a metal moments that are too large, or that the real one lacks, and can choose the wrong order."], "caution": "Some of these results are doubtful; see the notes after them.", "values": {"sites": {"Ba1": {"Vzz_1e21_V_per_m2": 4.75, "asymmetry": 0.42, "isotope": "137Ba", "quadrupole_coupling_size_MHz": 27.1, "highest_NQR_line_MHz": 13.9}, "Ba2": {"Vzz_1e21_V_per_m2": 6.13, "asymmetry": 0.4, "isotope": "137Ba", "quadrupole_coupling_size_MHz": 35.0, "highest_NQR_line_MHz": 17.9}, "Ba3": {"Vzz_1e21_V_per_m2": 4.38, "asymmetry": 0.53, "isotope": "137Ba", "quadrupole_coupling_size_MHz": 25.0, "highest_NQR_line_MHz": 13.1}, "Ba4": {"Vzz_1e21_V_per_m2": 4.9, "asymmetry": 0.28, "isotope": "137Ba", "quadrupole_coupling_size_MHz": 28.0, "highest_NQR_line_MHz": 14.2}, "Sr1": {"Vzz_1e21_V_per_m2": -2.59, "asymmetry": 0.46, "isotope": "87Sr", "quadrupole_coupling_size_MHz": 19.1, "highest_NQR_line_MHz": 3.13}, "Sr2": {"Vzz_1e21_V_per_m2": -2.23, "asymmetry": 0.46, "isotope": "87Sr", "quadrupole_coupling_size_MHz": 16.5, "highest_NQR_line_MHz": 2.7}, "Zn": {"Vzz_1e21_V_per_m2": 1.68, "asymmetry": 0.85, "isotope": "67Zn", "quadrupole_coupling_size_MHz": 4.96, "highest_NQR_line_MHz": 1.34}}}, "structure": {"cell": {"a": 10.463, "b": 15.026, "c": 9.067}, "sites": [["Ba", "2a", 0, 0, 0], ["Ba", "2b", 0, 0.5, 0.4821], ["Ba", "4d", 0, 0.2003, 0.576], ["Ba", "4d", 0, 0.2987, 0.087], ["Sr", "4c", 0.2423, 0, 0.6452], ["Sr", "8e", 0.2419, 0.3704, 0.7646], ["Au", "2a", 0, 0, 0.3853], ["Au", "2b", 0, 0.5, 0.8939], ["Zn", "8e", 0.2482, 0.1637, 0.8968]], "relaxed_in": "r²SCAN", "starting_structure": "a calculated one from the Alexandria database"}, "ground_state": {"method": "r²SCAN", "program": "dft", "energy_above_hull_meV_per_atom": 84, "magnetic_order": "ferromagnetic", "kind_of_order_is_decided_in_this_method": false}, "notes_on_the_results": {"notes": ["By Löwdin's projections, Au1's d orbitals hold 9.69 electrons, and dxy + dx²−y² − (dxz + dyz)/2 − dz² is +0.01, with z along the axis of Vzz; Au2's d orbitals hold 9.69 electrons, and dxy + dx²−y² − (dxz + dyz)/2 − dz² is 0.00, with z along the axis of Vzz. These counts move charge from anions to cations, so they compare only between sites with like neighbours, and to about 0.03 electron. A positive imbalance makes Vzz more positive, but uneven p orbitals, which aren't counted, often outweigh it.", "At Ba1, Ba2, Ba3, Ba4, Sr1, Sr2 and Zn, a coarser mesh of k-points may change the gradient by up to a quarter, or by 0.04 × 10²¹ V/m² where it is small.", "Where the asymmetry is near 1, Vzz's sign and axis say little.", "The remaining notes are on the crystal's structure and ground state.", "The crystal's relaxation began in space group P-62m with 9 atoms in the primitive cell, and didn't keep that symmetry.", "The magnetic order is undecided, since the lowest states are too close to rank with confidence."]}, "run_times": {"this_property": ["r²SCAN single point with electric field gradients, with its SCF unconverged, 4 runs (18 atoms, spin-polarised, 800 eV cutoff): from 24 min (144 k-points) to 1.9 h (288 k-points) on 16 vCPUs (AMD EPYC), summing to 4.1 h.", "r²SCAN single point with electric field gradients, 2 runs (18 atoms, spin-polarised, 800 eV cutoff): 22 min (144 k-points) and 46 min (288 k-points) on 32 vCPUs.", "r²SCAN single point (18 atoms, 180 k-points, spin-polarised): 45 min on 16 vCPUs (AMD EPYC).", "Together these used 114 vCPU-hours."]}}